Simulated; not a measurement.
{"formula": "YSc2Mg6", "space_group": "P6/mmm", "property": "surface energy and work function", "of": {"face": "(1 0 -1 0)", "termination": "ScMg2, with YMg2 at 2.58 Å beneath it as cut"}, "method": {"name": "r²SCAN on a slab", "program": "dft", "known_error": "In our r²SCAN tests, work functions were 0.2 eV too low on average and up to 0.7 (37 faces of 16 crystals), and five elements' mean surface energies within 21% of measurement; compounds' are untested."}, "notes": ["The surface stress is rough: in our test on one face of a metal, it went from 0.8 to 1.9 N/m with the mesh and the thickness.", "The cut breaks 28.0 Sc–Mg (3.34 Å) and 7.0 Mg–Mg (2.87 Å) bonds per nm², for the two new faces together.", "The slab is bare and stoichiometric. A learned potential (PET-OMat) chose its cut and starting positions, from which r²SCAN relaxed it. A reconstruction may have been missed, and no other thickness was tried."], "structure": {"cell": {"a": 8.855, "c": 3.221}, "sites": [["Y", "1a", 0, 0, 0], ["Sc", "2c", "1/3", "2/3", 0], ["Mg", "6k", 0.3381, 0, 0.5]], "relaxed_in": "r²SCAN", "starting_structure": "a calculated one from the Alexandria database", "slab": {"atoms": 18, "thickness_A": 15.3, "surface_cell": {"a": 3.22, "b": 8.86, "gamma": 90.0}}}, "values": {"surface_energy_J_per_m2": 0.96, "work_function_eV": 3.84, "tensile_surface_stress_averaged_over_directions_N_per_m": 0.6, "outer_atoms_move_out_from_slab_middle_A": {"Sc": -0.17, "Mg": 0.07}}, "ground_state": {"method": "r²SCAN", "program": "dft", "energy_above_hull_meV_per_atom": 40, "magnetic_order": "none"}, "run_times": {"this_property": ["The learned potential PET-OMat, first guess at the structure, which DFT may not use (9 atoms): 10 s on 4 vCPUs (AMD EPYC).", "The learned potential PET-OMat, screening and relaxations of candidate slabs, 4 runs (at most 112 atoms): from 41 s (1 face) to 2.0 min (10 faces) on 16 vCPUs, summing to 4.8 min.", "r²SCAN relaxation in a fixed cell, 5 runs (cell with vacuum): from 24 s (27 atoms, 36 k-points, 3 steps) to 2.6 min (72 atoms, 15 k-points, 4 steps) on 16 vCPUs (Intel Xeon), summing to 5.2 min.", "r²SCAN single point, 6 runs: from 11 s (18 atoms, 119 k-points, cell with vacuum) to 2.4 min (72 atoms, 28 k-points, cell with vacuum) on 16 vCPUs, summing to 4.5 min.", "r²SCAN single point, 3 runs (9 atoms): from 23 s (1,029 k-points) to 58 s (1,071 k-points) on 4 vCPUs (Intel Xeon), summing to 2.3 min.", "Together these used 4.0 vCPU-hours.", "These runs were for 5 cuts of its faces together."]}}